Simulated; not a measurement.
{"material": "amorphous Sb₂₂Ge₁₉Se₅₉", "family": "chalcogenide glasses", "design": {"Ge": 19, "As": 0, "Sb": 22, "Si": 0, "Ga": 0, "chalcogens": {"Se": 100}}, "nominal_atomic_percent": {"Sb": 22, "Ge": 19, "Se": 59.0}, "method": "A learned potential (a NEP fitted to r²SCAN-D3) cooled 16 melts of about 400 atoms from 1400 K at 0.5 K/ps in LAMMPS. The melts were cooled under 0.1 GPa, which was then released. The densities and neighbours are the potential's, at 300 K, over the 16 that stayed amorphous. The mean coordination counts an atom's neighbours, which lie within 1.18 times the sum of the covalent radii. The neighbours are counted in the same way. The rest are means over small cells, which the potential quenched faster. r²SCAN-D3 in the DFT code relaxed the atoms without spin, in a cell whose volume the potential had set, and HSE06 was run on the result. A gap lies between a cell's highest filled and lowest empty levels at Γ. The gap without tail states leaves about four orbitals per hundred atoms out of each band. The formation energy is from the elements' crystals, with no correction. The quench is many orders of magnitude faster than any real melt's, and the glass has no hydrogen or pores, so a deposited film may be denser or lighter. This composition may crystallise or unmix when it is really melted. In tests r²SCAN-D3 lowered the potential's resting cells by 20 to 75 meV/atom, so the potential's structures are approximate.", "check_against_measurements": {"summary": "This method's density was compared with 44 bulk chalcogenide glasses. It was 5% low on average and 12% low at worst, and a change between any two was off by 4.4% (root mean square). Between like glasses of one series it did no better than keeping the volume of an atom constant. The error follows the composition, for a reason that is unchecked. Ge–As–Se glasses with at most 25% Ge and at least 60% Se were 6 to 10% too light and GeS₂ 12%, while selenides with 33 to 40% Ge were within 2%, glasses with Ga within about 3%, and tellurides 0 to 5% too light. The number density is the same quantity over the known mean mass, so it has the same errors. No deposited film was compared, and nor was any gap, formation energy or coordination number.", "properties": {"density": {"bar": "met", "least_change_taken_as_resolved": "13%"}, "number density": {"bar": "met", "least_change_taken_as_resolved": "13%"}}}, "density_g_per_cm3": {"mean": 4.739, "standard_error": 0.01}, "atoms_per_nm3": {"mean": 32.736, "standard_error": 0.069}, "mean_coordination": {"mean": 2.707, "standard_error": 0.004}, "formation_energy_ev_per_atom": {"mean": -0.178, "standard_error": 0.003}, "r2scan_gap_ev": {"mean": 0.83, "standard_error": 0.123}, "r2scan_gap_without_tail_states_ev": {"mean": 1.573, "standard_error": 0.023}, "hse06_gap_ev": {"mean": 1.144, "standard_error": 0.152}, "hse06_gap_without_tail_states_ev": {"mean": 1.989, "standard_error": 0.026}, "each_glass_density_g_per_cm3": [4.823, 4.745, 4.755, 4.8, 4.768, 4.712, 4.767, 4.745, 4.726, 4.674, 4.755, 4.732, 4.683, 4.704, 4.71, 4.725], "neighbours": {"Ge": {"Ge": {"number": 0.095, "distance_angstrom": 2.549}, "Sb": {"number": 0.107, "distance_angstrom": 2.746}, "Se": {"number": 3.581, "distance_angstrom": 2.429}}, "Sb": {"Ge": {"number": 0.092, "distance_angstrom": 2.746}, "Sb": {"number": 0.189, "distance_angstrom": 2.97}, "Se": {"number": 2.833, "distance_angstrom": 2.675}}, "Se": {"Ge": {"number": 1.153, "distance_angstrom": 2.429}, "Sb": {"number": 1.056, "distance_angstrom": 2.675}}}, "small_cells": {"asked": 6, "relaxed": 6, "with_hse06": 6, "whose_relaxation_ended_early": 0, "with_crystalline_order": 0}, "run_times": ["a learned potential's quench at 0.5 K/ps in LAMMPS, 4 melts to a run, 4 runs (400 atoms): 4,981 to 7,204 s each on 4 vCPUs (AMD EPYC).", "a learned potential's quench of 6 small cells in LAMMPS (80 atoms): 250 s on 4 vCPUs (AMD EPYC).", "r²SCAN-D3 relaxation, 6 runs (80 to 83 atoms): 109 to 357 s each on 16 vCPUs (AMD EPYC).", "r²SCAN-D3 single point, 6 runs (80 to 83 atoms): 10 to 28 s each on 16 vCPUs (AMD EPYC, Intel Xeon).", "HSE06 single point, 6 runs (80 to 83 atoms): 29 to 88 s each on 16 vCPUs (AMD EPYC, Intel Xeon)."]}